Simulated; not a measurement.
{"material": "amorphous Ta₁O₂.₁₄N₀.₂₄ on monolayer WSe₂", "family": "amorphous insulators on monolayer channels", "design": {"channel": "WSe2", "host": "Ta", "guest": null, "share": 0.4, "nitrogen": 0.1}, "what": "one periodic stack of amorphous Ta₁O₂.₁₄N₀.₂₄ and monolayer WSe₂, with two interfaces", "formula": "Ta35W12H8N9O78Se24", "method": "A stack is periodic, with one perfect trigonal prismatic sheet of 12 formula units between the two faces of a film of the insulator. The film was melted and quenched alone by the learned potential PET-MAD, with every mass set to 25 u, and four hydrogens on each face, which extra anions balance (two H₂O in an oxide). Restraints kept it within 21 Å, the anions apart, and each hydrogen on an anion near its face. That potential, with D3's dispersion, laid the sheet on the film and set the stack's height. Then r²SCAN+rVV10 relaxed its atoms for up to about eight steps at Γ, and r²SCAN at one other k-point lined up the sheet and the film's middle by the potentials at their atoms. The insulator's edges are medians over 6 cells of the glass alone, which PET-MAD quenched and r²SCAN relaxed. They are from PBE0 with 1/ε∞ of exact exchange, in one snapshot of PET-MAD's zero-point and 300 K vibrations. The sheet is cut from the 2H crystal, as r²SCAN+rVV10 relaxes that. Its edges are the free sheet's in HSE06, each moved as spin–orbit coupling moves r²SCAN's. The code is our DFT code, but for the crystal, the spin–orbit shifts and the glass's ε∞, which are VASP's.", "check_against_measurements": {"summary": "This method failed its check, against 20 barriers for holes by photoemission on MoS₂ and WS₂ of one or more layers. A change of insulator was 1.31 eV off (root mean square), where 0.5 was allowed and predicting no change gives 1.28. The values were 1.0 eV off, and the worst, one each of TiO₂ and ZnO, 2.5 eV. Three changes of channel on silica were 0.95 eV off, against 0.57. Six conduction edges by internal photoemission were from 0.4 eV too low to 1.4 eV too high. These figures are from before hydrogen was tethered to the anions in the melt. The channel's gap, which the barrier for electrons subtracts, is unchecked, as are the density, the permittivity and the bonds.", "properties": {}}, "caveats": ["The barriers rest on the dipoles of the film's faces, which the potential and the assumed amount of hydrogen set, and the standard errors leave that out. The potential feels no long-range field, and nothing keeps a film unpolarised. So a stack's barriers are for the film's middle, between faces whose own can differ by 2 eV. An insulator that is grown on a sheet may meet it quite differently, and its screening of the sheet's gap isn't included.", "A stack has a gap if r²SCAN gives it over 0.3 eV at its one k-point. The others are averaged in, and the mean is unsound if they are the majority.", "By our own rule, a cell is partly crystallised if its cations' strongest Bragg peak is over half a perfect crystal's. Glassy ones have 0.15 to 0.4 of it, and some lie between.", "The hybrid's gaps of these glasses can miss those of real films by about 2 eV either way. Silica's is 9.9 eV against a measured 8.9 (Afanas'ev and Stesmans, 2000).", "The quick quench leaves defects in some films, such as molecules of water, or silicon with under four anions."], "this_stack": {"electron_barrier_ev": 0.06, "hole_barrier_ev": 2.965, "r2scan_gap_at_one_k_point_ev": 1.515}, "mean_of_all_stacks": {"electron_barrier_ev": 0.1, "hole_barrier_ev": 2.92, "percent_with_a_gap": 93.75}, "partly_crystallised": false, "strongest_bragg_peak_of_the_cations": 0.313, "closest_pair_across_without_hydrogen": {"atoms": "Se–N", "angstrom": 3.1}, "hydrogens_on_no_anion": 0, "oxygens_with_two_or_more_hydrogens": 0, "quench_ps": 13.8, "structure_from_learned_potential": {"lattice_angstrom": [[11.424, 0.0, 0.0], [-5.712, 9.894, 0.0], [0.0, 0.0, 27.594]], "sites_fractional": [["W", 0.1704, 0.6646, 0.0532], ["Se", 0.8375, 0.3323, 0.9925], ["Se", 0.837, 0.3311, 0.1134], ["W", 0.3372, 0.9985, 0.0528], ["Se", 0.0037, 0.6663, 0.9936], ["Se", 0.004, 0.6643, 0.1136], ["W", 0.1705, 0.1642, 0.0535], ["Se", 0.8382, 0.8326, 0.994], ["Se", 0.8358, 0.8315, 0.1141], ["W", 0.3364, 0.4966, 0.0529], ["Se", 0.0041, 0.164, 0.9932], ["Se", 0.0037, 0.1655, 0.1136], ["W", 0.5038, 0.8315, 0.0527], ["Se", 0.1711, 0.4977, 0.9931], ["Se", 0.1702, 0.4976, 0.1131], ["W", 0.5035, 0.3306, 0.0531], ["Se", 0.1695, 0.9975, 0.993], ["Se", 0.1718, 0.9988, 0.1139], ["W", 0.6702, 0.665, 0.0534], ["Se", 0.3364, 0.3298, 0.9929], ["Se", 0.3374, 0.3313, 0.1136], ["W", 0.8369, 0.9988, 0.0535], ["Se", 0.5038, 0.664, 0.9927], ["Se", 0.5018, 0.6632, 0.1123], ["W", 0.6706, 0.165, 0.0526], ["Se", 0.3367, 0.8309, 0.9925], ["Se", 0.3379, 0.8322, 0.1127], ["W", 0.8377, 0.4981, 0.0533], ["Se", 0.5038, 0.1649, 0.9924], ["Se", 0.504, 0.1645, 0.1132], ["W", 0.0043, 0.8324, 0.0541], ["Se", 0.6714, 0.4989, 0.9936], ["Se", 0.6701, 0.4979, 0.1135], ["W", 0.0036, 0.3314, 0.0529], ["Se", 0.6712, 0.9982, 0.9923], ["Se", 0.6693, 0.9982, 0.113], ["Ta", 0.2277, 0.5468, 0.3976], ["O", 0.3005, 0.1756, 0.8658], ["N", 0.4756, 0.172, 0.7854], ["O", 0.9557, 0.6365, 0.4829], ["Ta", 0.0781, 0.9393, 0.7061], ["N", 0.1513, 0.0074, 0.773], ["Ta", 0.8871, 0.5641, 0.7568], ["N", 0.9129, 0.9503, 0.3298], ["O", 0.8365, 0.4797, 0.4029], ["Ta", 0.3658, 0.3598, 0.8454], ["O", 0.1301, 0.8284, 0.2211], ["Ta", 0.677, 0.5497, 0.8614], ["O", 0.8665, 0.6452, 0.5774], ["O", 0.7666, 0.6709, 0.3604], ["O", 0.4925, 0.4508, 0.6938], ["O", 0.2697, 0.2592, 0.6235], ["N", 0.9136, 0.2326, 0.8783], ["O", 0.7002, 0.1568, 0.559], ["O", 0.8957, 0.8523, 0.4306], ["O", 0.6333, 0.1495, 0.6657], ["Ta", 0.6745, 0.4569, 0.3643], ["Ta", 0.3668, 0.1101, 0.3459], ["O", 0.5587, 0.4766, 0.8063], ["O", 0.3379, 0.3096, 0.7759], ["O", 0.9342, 0.4811, 0.8039], ["O", 0.5669, 0.49, 0.3159], ["O", 0.3369, 0.4718, 0.3773], ["O", 0.7958, 0.4543, 0.3145], ["O", 0.4478, 0.721, 0.5987], ["Ta", 0.6642, 0.0263, 0.5083], ["Ta", 0.7065, 0.7063, 0.4313], ["Ta", 0.07, 0.194, 0.6248], ["O", 0.7053, 0.0133, 0.7509], ["O", 0.5079, 0.4562, 0.8941], ["O", 0.9068, 0.3124, 0.3639], ["O", 0.241, 0.9615, 0.6826], ["O", 0.3112, 0.2416, 0.3138], ["O", 0.3221, 0.7659, 0.2924], ["O", 0.5861, 0.776, 0.2996], ["O", 0.4486, 0.2168, 0.6875], ["O", 0.0548, 0.8663, 0.5491], ["O", 0.8926, 0.9618, 0.8379], ["O", 0.0069, 0.1493, 0.4061], ["Ta", 0.5459, 0.6684, 0.5545], ["O", 0.3833, 0.9469, 0.8307], ["O", 0.6989, 0.0452, 0.3821], ["O", 0.9566, 0.177, 0.7738], ["O", 0.616, 0.7853, 0.4072], ["O", 0.8089, 0.0541, 0.4731], ["O", 0.0166, 0.4928, 0.5288], ["Ta", 0.8922, 0.3977, 0.8667], ["O", 0.2372, 0.7645, 0.5443], ["O", 0.5317, 0.2717, 0.3663], ["O", 0.0921, 0.356, 0.6588], ["Ta", 0.4267, 0.7042, 0.2559], ["O", 0.7173, 0.7709, 0.5896], ["N", 0.0325, 0.5228, 0.8984], ["O", 0.9528, 0.8236, 0.6564], ["O", 0.973, 0.5237, 0.7079], ["Ta", 0.902, 0.827, 0.5926], ["Ta", 0.1569, 0.6954, 0.2508], ["O", 0.8958, 0.9128, 0.7411], ["O", 0.0789, 0.6035, 0.4049], ["O", 0.6498, 0.6788, 0.497], ["O", 0.7473, 0.4398, 0.8802], ["O", 0.2789, 0.678, 0.2089], ["Ta", 0.9669, 0.4845, 0.4588], ["Ta", 0.0764, 0.5127, 0.654], ["O", 0.3638, 0.0523, 0.2814], ["Ta", 0.5583, 0.0416, 0.7952], ["N", 0.131, 0.4518, 0.4567], ["Ta", 0.4548, 0.3648, 0.6349], ["O", 0.8848, 0.394, 0.6236], ["Ta", 0.383, 0.4268, 0.3161], ["O", 0.0814, 0.0991, 0.6858], ["O", 0.364, 0.5494, 0.5221], ["O", 0.1965, 0.5367, 0.5918], ["O", 0.0824, 0.6619, 0.6141], ["O", 0.9784, 0.0255, 0.5924], ["O", 0.1002, 0.2852, 0.5597], ["O", 0.7181, 0.7158, 0.891], ["O", 0.508, 0.5072, 0.5915], ["O", 0.7054, 0.4454, 0.742], ["Ta", 0.0345, 0.6916, 0.5463], ["O", 0.6197, 0.5132, 0.4223], ["Ta", 0.7119, 0.2614, 0.6132], ["O", 0.2458, 0.6618, 0.672], ["Ta", 0.9654, 0.5083, 0.3465], ["Ta", 0.2932, 0.0484, 0.8197], ["O", 0.1082, 0.8909, 0.8533], ["O", 0.8065, 0.749, 0.2523], ["O", 0.1347, 0.4978, 0.3376], ["N", 0.3616, 0.5185, 0.2636], ["Ta", 0.3, 0.7458, 0.6062], ["N", 0.4215, 0.9851, 0.3697], ["Ta", 0.758, 0.7823, 0.3085], ["O", 0.5543, 0.8013, 0.2043], ["Ta", 0.8266, 0.0933, 0.8291], ["Ta", 0.5105, 0.9099, 0.3996], ["O", 0.5929, 0.8591, 0.5313], ["Ta", 0.4347, 0.0374, 0.6811], ["Ta", 0.8564, 0.1795, 0.4101], ["O", 0.5319, 0.9935, 0.4617], ["O", 0.4084, 0.9369, 0.6247], ["O", 0.3621, 0.7261, 0.4077], ["O", 0.7313, 0.1993, 0.812], ["Ta", 0.98, 0.8692, 0.8086], ["Ta", 0.8697, 0.0592, 0.7223], ["O", 0.0008, 0.7597, 0.7481], ["O", 0.0098, 0.5237, 0.2295], ["O", 0.8824, 0.1226, 0.6586], ["N", 0.6322, 0.9641, 0.8444], ["Ta", 0.1738, 0.4544, 0.5299], ["O", 0.0515, 0.6698, 0.3099], ["O", 0.2479, 0.408, 0.8589], ["O", 0.8355, 0.2913, 0.4587], ["O", 0.8355, 0.6669, 0.8145], ["O", 0.1905, 0.0308, 0.3768], ["O", 0.4609, 0.9564, 0.7341], ["O", 0.5899, 0.3237, 0.6062], ["Ta", 0.502, 0.3339, 0.7494], ["Ta", 0.0076, 0.991, 0.3862], ["H", 0.3785, 0.976, 0.2787], ["H", 0.9192, 0.4953, 0.2407], ["H", 0.0539, 0.8379, 0.2312], ["H", 0.6459, 0.8206, 0.2087], ["H", 0.779, 0.808, 0.8805], ["H", 0.002, 0.2535, 0.8946], ["H", 0.1208, 0.5975, 0.9114], ["H", 0.5853, 0.8666, 0.8557]]}, "structure_after_r2scan": {"lattice_angstrom": [[11.424, 0.0, 0.0], [-5.712, 9.894, 0.0], [0.0, 0.0, 27.594]], "sites_fractional": [["W", 0.1721, 0.6774, 0.0539], ["Se", 0.8396, 0.3454, 0.9921], ["Se", 0.8384, 0.3442, 0.1129], ["W", 0.3389, 0.011, 0.0536], ["Se", 0.0064, 0.6802, 0.9934], ["Se", 0.0046, 0.6761, 0.1144], ["W", 0.1719, 0.1773, 0.0544], ["Se", 0.8401, 0.8455, 0.9939], ["Se", 0.8383, 0.845, 0.1149], ["W", 0.3393, 0.5104, 0.0541], ["Se", 0.0059, 0.1764, 0.9933], ["Se", 0.0051, 0.1786, 0.1145], ["W", 0.5053, 0.8438, 0.0536], ["Se", 0.1749, 0.5115, 0.9937], ["Se", 0.1714, 0.5098, 0.1143], ["W", 0.5049, 0.344, 0.0535], ["Se", 0.1713, 0.0108, 0.9936], ["Se", 0.1732, 0.0111, 0.1148], ["W", 0.6721, 0.6787, 0.054], ["Se", 0.3368, 0.3426, 0.9935], ["Se", 0.3394, 0.3441, 0.1149], ["W", 0.8385, 0.0116, 0.054], ["Se", 0.5052, 0.6769, 0.9931], ["Se", 0.505, 0.6774, 0.1143], ["W", 0.6712, 0.1773, 0.0525], ["Se", 0.3383, 0.8438, 0.9931], ["Se", 0.3391, 0.8446, 0.1143], ["W", 0.8392, 0.5123, 0.0531], ["Se", 0.5039, 0.1776, 0.9924], ["Se", 0.5062, 0.1778, 0.1138], ["W", 0.0057, 0.8446, 0.0546], ["Se", 0.6716, 0.5129, 0.9936], ["Se", 0.6723, 0.5111, 0.114], ["W", 0.0063, 0.3444, 0.053], ["Se", 0.6719, 0.0097, 0.9927], ["Se", 0.6712, 0.0119, 0.1139], ["Ta", 0.2333, 0.557, 0.3946], ["O", 0.31, 0.1637, 0.8659], ["N", 0.4661, 0.1564, 0.78], ["O", 0.9325, 0.6169, 0.4798], ["Ta", 0.0705, 0.9331, 0.7056], ["N", 0.1423, 0.0013, 0.7722], ["Ta", 0.8801, 0.5583, 0.7572], ["N", 0.8993, 0.9282, 0.3397], ["O", 0.8427, 0.4599, 0.3976], ["Ta", 0.3617, 0.3452, 0.8477], ["O", 0.1251, 0.8123, 0.2231], ["Ta", 0.6735, 0.5474, 0.864], ["O", 0.852, 0.6358, 0.5761], ["O", 0.7967, 0.666, 0.3677], ["O", 0.484, 0.4415, 0.6946], ["O", 0.2629, 0.2548, 0.6232], ["N", 0.9203, 0.2424, 0.8746], ["O", 0.6818, 0.1474, 0.5501], ["O", 0.9245, 0.8489, 0.4388], ["O", 0.6229, 0.1378, 0.6584], ["Ta", 0.6857, 0.4588, 0.3665], ["Ta", 0.3723, 0.1131, 0.3398], ["O", 0.5588, 0.461, 0.8086], ["O", 0.3362, 0.3039, 0.7775], ["O", 0.9272, 0.4791, 0.8055], ["O", 0.5786, 0.5305, 0.3309], ["O", 0.3151, 0.4494, 0.3789], ["O", 0.7921, 0.4517, 0.3125], ["O", 0.4402, 0.7256, 0.5951], ["Ta", 0.6634, 0.017, 0.4997], ["Ta", 0.7393, 0.6929, 0.4394], ["Ta", 0.0627, 0.1886, 0.623], ["O", 0.699, 0.0029, 0.747], ["O", 0.5025, 0.453, 0.8951], ["O", 0.9437, 0.3201, 0.3631], ["O", 0.2356, 0.9611, 0.6839], ["O", 0.3251, 0.2465, 0.3074], ["O", 0.3291, 0.7949, 0.2949], ["O", 0.5655, 0.8071, 0.3214], ["O", 0.4475, 0.2137, 0.6855], ["O", 0.0383, 0.8529, 0.5453], ["O", 0.889, 0.9634, 0.8356], ["O", 0.0277, 0.1435, 0.4078], ["Ta", 0.5419, 0.6674, 0.5542], ["O", 0.3759, 0.9332, 0.8251], ["O", 0.725, 0.0485, 0.3761], ["O", 0.949, 0.1751, 0.7696], ["O", 0.6475, 0.7588, 0.406], ["O", 0.8177, 0.0493, 0.4694], ["O", 0.0166, 0.4904, 0.5256], ["Ta", 0.9025, 0.4107, 0.8711], ["O", 0.2208, 0.7579, 0.5428], ["O", 0.5288, 0.2822, 0.363], ["O", 0.0851, 0.3525, 0.6566], ["Ta", 0.4287, 0.7139, 0.2611], ["O", 0.7097, 0.7715, 0.5929], ["N", 0.0509, 0.5385, 0.8972], ["O", 0.9475, 0.8178, 0.6546], ["O", 0.9635, 0.5138, 0.7075], ["Ta", 0.8921, 0.8197, 0.5916], ["Ta", 0.1596, 0.6991, 0.2619], ["O", 0.8901, 0.907, 0.7409], ["O", 0.0791, 0.5965, 0.4014], ["O", 0.6589, 0.6709, 0.5021], ["O", 0.7551, 0.4494, 0.884], ["O", 0.2723, 0.6635, 0.2195], ["Ta", 0.9676, 0.4768, 0.4548], ["Ta", 0.0602, 0.5038, 0.6519], ["O", 0.3651, 0.0488, 0.2764], ["Ta", 0.5536, 0.0315, 0.7905], ["N", 0.1389, 0.459, 0.4556], ["Ta", 0.4487, 0.3593, 0.6342], ["O", 0.8728, 0.3803, 0.6192], ["Ta", 0.3911, 0.428, 0.3212], ["O", 0.0702, 0.0925, 0.685], ["O", 0.364, 0.5455, 0.5223], ["O", 0.1916, 0.5322, 0.5902], ["O", 0.0639, 0.6477, 0.6108], ["O", 0.977, 0.0196, 0.591], ["O", 0.092, 0.2793, 0.5581], ["O", 0.7129, 0.7172, 0.8892], ["O", 0.5031, 0.5099, 0.5948], ["O", 0.6991, 0.4382, 0.7415], ["Ta", 0.0167, 0.6777, 0.5434], ["O", 0.6509, 0.5003, 0.4314], ["Ta", 0.6991, 0.2502, 0.6057], ["O", 0.2297, 0.657, 0.6694], ["Ta", 0.97, 0.5046, 0.3384], ["Ta", 0.2862, 0.0339, 0.818], ["O", 0.1021, 0.8855, 0.8515], ["O", 0.7423, 0.7427, 0.2654], ["O", 0.1606, 0.5329, 0.3301], ["N", 0.3808, 0.5343, 0.2727], ["Ta", 0.2861, 0.7387, 0.6043], ["N", 0.4517, 0.0036, 0.36], ["Ta", 0.7266, 0.7669, 0.3275], ["O", 0.5739, 0.8002, 0.218], ["Ta", 0.8269, 0.0996, 0.8272], ["Ta", 0.53, 0.9072, 0.38], ["O", 0.594, 0.852, 0.5264], ["Ta", 0.4297, 0.0324, 0.6794], ["Ta", 0.8792, 0.1772, 0.4073], ["O", 0.5479, 0.9764, 0.4482], ["O", 0.388, 0.9295, 0.6229], ["O", 0.378, 0.73, 0.4018], ["O", 0.7248, 0.1908, 0.8052], ["Ta", 0.97, 0.8633, 0.8079], ["Ta", 0.8651, 0.053, 0.7193], ["O", 0.9929, 0.7533, 0.7468], ["O", 0.0029, 0.5, 0.2583], ["O", 0.8771, 0.1188, 0.6553], ["N", 0.6328, 0.9685, 0.8433], ["Ta", 0.1718, 0.4505, 0.5289], ["O", 0.0522, 0.6899, 0.3182], ["O", 0.2308, 0.3747, 0.8619], ["O", 0.8458, 0.2832, 0.4553], ["O", 0.8287, 0.6611, 0.8136], ["O", 0.2009, 0.024, 0.3716], ["O", 0.4583, 0.9432, 0.7292], ["O", 0.5788, 0.3163, 0.6026], ["Ta", 0.4981, 0.3294, 0.7484], ["Ta", 0.0185, 0.9793, 0.3898], ["H", 0.3792, 0.9711, 0.2782], ["H", 0.9167, 0.4852, 0.2461], ["H", 0.0752, 0.8561, 0.2332], ["H", 0.6506, 0.7846, 0.2258], ["H", 0.7742, 0.8114, 0.8814], ["H", 0.0167, 0.2646, 0.8838], ["H", 0.1388, 0.622, 0.9059], ["H", 0.5906, 0.8743, 0.8577]]}, "definitions": "The barrier for holes is the channel's valence edge less the insulator's, and that for electrons is the insulator's conduction edge less the channel's. By our own rule, the glass's valence edge passes over one filled level for every 20 anions, which in oxides usually puts it 0.2 to 0.7 eV under the highest, and with nitrogen can put it further. Its conduction edge passes over up to as many empty levels that are spread over fewer than ten atoms.", "run_times": ["r²SCAN and HSE06 on the channel in our DFT code, 2 runs (3 to 12 atoms): 24 to 45 s each on 16 vCPUs (AMD EPYC, Intel Xeon).", "melt, quench and vibrations of the glass with PET-MAD, 6 runs (98 atoms): 808 to 2,066 s each on 4 vCPUs (AMD EPYC, Intel Xeon).", "r²SCAN relaxation of the glass in our DFT code, 6 runs (98 atoms): 106 to 384 s each on 16 vCPUs (AMD EPYC).", "levels of the glass in our DFT code, once with HSE06 and twice with dielectric-dependent PBE0, 6 runs (98 atoms): 179 to 394 s each on 16 vCPUs (AMD EPYC).", "melt and quench of the film with PET-MAD, 16 runs (130 atoms): 721 to 2,483 s each on 4 vCPUs (AMD EPYC, Intel Xeon).", "relaxation of the sheet on the film with PET-MAD and D3, 16 runs (166 atoms): 182 to 641 s each on 4 vCPUs (AMD EPYC, Intel Xeon).", "r²SCAN+rVV10 relaxation of the stack in our DFT code, 16 runs (166 atoms): 84 to 147 s each on 16 vCPUs (AMD EPYC, Intel Xeon)."]}